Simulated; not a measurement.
{"formula": "CsPbPSe4", "space_group": "Pnma", "property": "band gap", "method": {"name": "HSE06, without phonons or spin–orbit coupling, but for the values that name the coupling", "program": "dft", "known_error": "In our tests on 56 compounds of Tl, Pb or Bi, HSE06 without spin–orbit coupling missed the measured gap by 0.5 eV on average, and was usually too wide."}, "notes": ["HSE06's band edges were sought on its k-mesh, at points where the ground state's bands lie at or near their edges, and where its own levels pointed to a narrower gap. So a place that symmetry doesn't fix is usually taken from those bands, and is only rough.", "The change that spin–orbit coupling makes to the gap is from HSE06 made self-consistent with it.", "HSE06's band edges weren't searched for again with the coupling, so its gap with that may really be narrower.", "In our tests on 16 gaps under 4 eV, HSE06 with the coupling was 0.2 eV narrower than measured on average, and it can be 1 eV narrower in an ionic crystal.", "Coordinates of k are in the reciprocal axes of the conventional cell."], "caution": "The crystal's structure or ground state is in some doubt; see the notes after the results.", "values": {"band_gap_eV": 2.35, "gap_type": "indirect", "valence_top_at": "near k = (0.02, 0.28, 0.15)", "conduction_bottom_at": "zone-boundary point k = (0, 0, 0.5)", "least_direct_gap_eV": 2.42, "least_direct_gap_at": "zone-boundary point k = (0, 0, 0.5)", "band_gap_with_spin_orbit_eV": 2.19, "least_direct_gap_with_spin_orbit_eV": 2.24}, "measured": ["Measured: band gap 2.08 eV (orthorhombic)."], "structure": {"cell": {"a": 18.29, "b": 7.077, "c": 6.723}, "sites": [["Cs", "4c", 0.2116, 0.25, 0.0106], ["Pb", "4c", 0.4798, 0.25, 0.7861], ["P", "4c", 0.4077, 0.25, 0.2789], ["Se", "4c", 0.0251, 0.25, 0.1444], ["Se", "4c", 0.3372, 0.25, 0.5432], ["Se", "8d", 0.114, 0.499, 0.5921]], "relaxed_in": "r²SCAN+rVV10", "starting_structure": "a calculated one from the Materials Project"}, "ground_state": {"method": "r²SCAN+rVV10", "program": "dft", "energy_above_hull_meV_per_atom": 0, "band_gap_eV": 1.91, "band_gap_with_spin_orbit_eV": 1.77, "magnetic_order": "none"}, "notes_on_the_results": {"notes": ["The remaining notes are on the crystal's structure and ground state.", "The ground state's band edges weren't searched for again with spin–orbit coupling, so its gap with that may be too wide."]}, "run_times": {"this_property": ["HSE06 single point with band energies, 2 runs (28 atoms): 33 s (9 k-points, bands at 2 k-points) and 98 s (12 k-points, bands at 8 k-points) on 32 vCPUs (Intel Xeon).", "HSE06+SOC single point with band energies (28 atoms, 9 k-points, bands at 2 k-points): 5.7 min on 32 vCPUs (Intel Xeon).", "Together these used 4.2 vCPU-hours."]}}